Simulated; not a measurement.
{"material": "amorphous SiO₂/largely crystalline HfO₂ with an oxide layer of 50% Bi and 50% Sn, at 3.6×10¹⁴ cations/cm²", "family": "thinner and thicker dipole layers between amorphous silica and largely crystalline hafnia", "design": {"dopant": "Bi", "codopant": "Sn", "share": 50, "cations": 4}, "added_cations_1e14_per_cm2": {"Bi": 1.81, "Sn": 1.81}, "method": "Learned potentials made this structure. NEP89 quenched the two films, and PET-MAD relaxed them, and then, with every mass set to 25 u, melted the middle of the stack at 5000 K, held it at 3200 K for 4.5 ps, cooled it to 1400 K in 9 ps and then to 100 K, and relaxed it. r²SCAN at 500 eV (PAW, Γ point, dipole correction) then relaxed it for up to 12 steps, towards 0.12 eV/Å. Atoms tagged 0 stayed where the potentials put them, and those tagged 2 moved as one body. The undoped stacks' and crystalline oxides' values were calculated beforehand in the DFT code, with the same PAW files. A threshold shift is the vacuum step of a blank, which is the same stack with a layer of HfO₂, less this stack's. The blank's layer has as many cations as this one. What HSE06 adds to the blank is taken from a blank with eight. No cell was tested for whether bonds still join the silica to the hafnia.", "check_against_measurements": "At this dose the method failed its check. With La, Al and Y, mean shifts from the blank were 0.165 V off, where predicting no shift gives 0.166, though the three came out in the measured order. From the stack with no layer, which wasn't the check's zero, they were 0.05 V off. The measured values were interpolated or scaled from other doses, and the other elements and quantities are unchecked at this one. No measured shift was compared for Bi. No measured shift was compared for Sn.", "limits": "There is no silicon channel, gate metal or fixed charge, and the layer was put at the interface by hand. The potentials have no explicit long-range electrostatics. PET-MAD's energies favour large dipoles more than r²SCAN's do, so it probably exaggerates differences between layers. The slab's free faces can set its gap. The melt's height is fixed by an assumed volume for each oxide, which the added thickness mostly repeats.", "note": "This is one small glass. Its step scatters from glass to glass by 0.6 to 1.2 V, depending on the layer, so only the mean of many is a prediction. A state's shares are as the DFT code divides it among the atoms, and another division would give other shares.", "zero_of_the_shifts": "The blank only adds HfO₂ to HfO₂, which should shift nothing, yet its vacuum step lies 0.21 ± 0.05 V from that of the stack with no layer, for an unknown cause. So the zero of these shifts is unsure by about that much, and those from the blank were mostly more negative than the measured ones. This layer's mean shift is negative from the blank and positive from the stack with no layer, so the calculation doesn't show which way it moves a threshold.", "threshold_shift_of_all_cells_V": {"mean": -0.192, "standard_error": 0.061, "cells": 123, "mean_from_the_stack_with_no_layer": 0.01}, "r2SCAN": {"vacuum_step_hafnia_less_silica_eV": -1.539, "slab_gap_eV": 3.531, "highest_filled_state_shares": {"Si": 0.04, "O": 0.86, "Hf": 0.0, "Bi": 0.1, "Sn": 0.0}, "lowest_empty_state_shares": {"Si": 0.0, "O": 0.43, "Hf": 0.56, "Bi": 0.01, "Sn": 0.0}, "threshold_shift_V": -0.117, "largest_force_left_eV_per_angstrom": 0.07, "dopants": {"Bi": {"effective_coordination_number": 4.03, "oxygen_bond_angstrom": 2.216, "share_of_its_oxygens_on_Si": 0.5, "share_of_its_oxygens_on_Hf": 0.5}, "Sn": {"effective_coordination_number": 4.68, "oxygen_bond_angstrom": 2.004, "share_of_its_oxygens_on_Si": 0.44, "share_of_its_oxygens_on_Hf": 0.44}}, "Si_O_Si_bridges": 42, "oxygens_on_one_Si": 12, "O_O_bonds": 0}, "structure_from_the_learned_potentials": {"cell_angstrom": [10.5, 10.5, 28.0], "elements": "Si O O Si O O Si O O O O O O O O O O O Si Si O Si O O O O Si Si O O Si O O Si Si O Si O Si Si O O O O Si Si O O O O O O O Si Si O O O Si Si Si O O Si O O O Si O O O Si O O O O Hf O O O O Hf O O O O Hf O O O O O O Hf O Hf O O Hf O O O O Hf Hf Hf Hf Hf O Hf Hf Hf Hf O Hf Hf Hf O Hf O O O O Hf O Hf O O O O O O O O O O Hf O O Hf O Hf O O O O O O Bi Sn Sn Bi O O O", "tags": "00100110100011011001000010011011101100100111100001101101110010010111010111121121111211222212122221221222112121112122112211122111221212221122211211111111111", "positions_angstrom": [[9.808, 4.388, 6.113], [6.827, 3.411, 7.907], [9.533, 5.098, 10.214], [0.954, 9.727, 6.561], [6.502, 7.398, 5.565], [4.953, 6.773, 9.997], [2.986, 4.524, 9.332], [2.878, 5.903, 8.469], [8.553, 7.685, 9.886], [0.759, 0.532, 5.575], [5.803, 4.938, 6.117], [9.678, 7.114, 7.569], [8.067, 8.949, 11.91], [4.202, 1.508, 11.729], [9.866, 4.404, 7.728], [3.235, 8.44, 9.366], [9.955, 1.247, 12.414], [4.779, 7.23, 7.402], [6.358, 0.833, 6.549], [8.2, 1.708, 15.723], [8.28, 4.0, 5.719], [10.03, 7.358, 6.006], [0.396, 3.266, 5.621], [7.738, 0.859, 7.448], [6.162, 4.59, 10.241], [0.888, 8.255, 5.88], [6.811, 3.658, 6.311], [9.288, 7.943, 11.361], [2.519, 10.068, 11.351], [4.859, 0.7, 7.265], [10.325, 4.027, 9.247], [5.047, 9.341, 11.163], [5.926, 3.028, 12.748], [3.263, 0.778, 7.699], [5.826, 3.434, 9.176], [3.539, 4.801, 10.852], [3.914, 7.117, 8.745], [10.159, 9.804, 7.583], [5.77, 1.863, 11.682], [6.037, 6.415, 6.76], [4.265, 3.652, 8.726], [10.445, 3.888, 12.294], [6.043, 2.073, 10.047], [1.473, 3.993, 9.272], [5.024, 5.495, 11.003], [0.844, 1.93, 6.426], [7.196, 6.24, 7.919], [6.655, 10.052, 5.568], [10.175, 5.834, 5.439], [1.692, 2.066, 11.347], [9.972, 2.656, 10.066], [2.39, 1.992, 6.989], [3.022, 7.765, 12.049], [2.883, 1.088, 10.907], [7.415, 8.677, 5.962], [9.341, 6.576, 12.233], [8.894, 0.247, 9.626], [3.181, 1.023, 9.301], [9.21, 0.554, 8.094], [8.287, 7.394, 8.337], [0.117, 2.421, 11.556], [6.299, 2.237, 5.704], [8.869, 8.301, 5.318], [3.574, 8.81, 10.956], [10.222, 1.77, 7.625], [7.954, 4.518, 12.6], [6.907, 0.708, 11.919], [6.472, 4.466, 13.282], [7.6, 8.695, 7.604], [0.154, 8.706, 11.556], [2.43, 9.941, 7.229], [9.312, 4.987, 11.866], [4.366, 5.496, 17.038], [9.751, 8.107, 18.95], [6.162, 5.656, 18.982], [6.21, 9.082, 22.671], [2.722, 4.193, 17.5], [4.33, 3.019, 16.947], [2.712, 9.085, 22.673], [6.221, 2.992, 18.818], [1.045, 7.133, 14.022], [9.812, 9.498, 17.549], [8.539, 8.016, 16.684], [4.456, 6.679, 20.669], [6.997, 2.346, 16.628], [9.541, 5.569, 15.262], [4.455, 2.681, 22.245], [9.708, 6.643, 22.63], [0.958, 9.404, 20.86], [2.708, 3.83, 22.682], [2.391, 9.542, 14.769], [6.206, 1.388, 22.616], [9.799, 9.277, 14.248], [2.709, 0.019, 21.139], [0.95, 1.434, 20.66], [6.21, 0.02, 21.143], [4.454, 1.429, 20.659], [2.718, 5.479, 19.076], [9.71, 0.023, 21.146], [9.71, 9.087, 22.678], [9.779, 5.567, 18.934], [4.459, 9.402, 20.854], [7.959, 1.432, 20.664], [4.46, 7.935, 22.249], [0.751, 1.812, 18.509], [7.841, 1.764, 18.589], [0.956, 2.681, 22.25], [6.073, 4.273, 16.898], [6.203, 3.83, 22.672], [0.964, 6.871, 18.543], [8.009, 6.714, 18.482], [9.879, 4.349, 16.762], [7.961, 7.936, 22.25], [1.166, 5.529, 17.036], [6.206, 5.27, 21.149], [2.707, 5.271, 21.155], [4.486, 6.931, 18.442], [9.508, 2.89, 18.421], [0.959, 7.938, 22.255], [9.706, 1.391, 22.62], [4.375, 8.17, 16.683], [2.686, 2.547, 18.899], [2.656, 8.044, 18.537], [9.708, 5.273, 21.156], [7.962, 6.682, 20.668], [1.59, 8.692, 13.085], [9.325, 2.807, 15.536], [6.267, 0.354, 18.908], [7.959, 4.156, 20.863], [7.962, 9.404, 20.857], [1.119, 3.052, 16.954], [2.709, 6.642, 22.626], [9.63, 0.375, 19.098], [2.704, 1.388, 22.611], [0.958, 4.157, 20.868], [6.212, 6.64, 22.62], [2.621, 9.292, 16.678], [8.571, 0.548, 16.881], [4.454, 4.153, 20.858], [7.956, 2.684, 22.25], [9.706, 3.832, 22.682], [4.59, 1.791, 18.53], [1.147, 0.106, 17.526], [0.954, 6.684, 20.672], [4.035, 0.16, 17.46], [7.635, 0.903, 14.467], [5.541, 5.62, 12.523], [0.722, 8.177, 16.736], [5.983, 9.543, 16.965], [8.645, 10.489, 13.077], [9.964, 7.434, 15.146], [6.898, 9.897, 10.165], [6.322, 4.531, 14.883], [7.913, 5.091, 17.242], [6.311, 8.056, 18.425]]}, "structure_after_r2SCAN": {"cell_angstrom": [10.5, 10.5, 28.0], "elements": "Si O O Si O O Si O O O O O O O O O O O Si Si O Si O O O O Si Si O O Si O O Si Si O Si O Si Si O O O O Si Si O O O O O O O Si Si O O O Si Si Si O O Si O O O Si O O O Si O O O O Hf O O O O Hf O O O O Hf O O O O O O Hf O Hf O O Hf O O O O Hf Hf Hf Hf Hf O Hf Hf Hf Hf O Hf Hf Hf O Hf O O O O Hf O Hf O O O O O O O O O O Hf O O Hf O Hf O O O O O O Bi Sn Sn Bi O O O", "tags": "00100110100011011001000010011011101100100111100001101101110010010111010111121121111211222212122221221222112121112122112211122111221212221122211211111111111", "positions_angstrom": [[9.808, 4.388, 6.113], [6.827, 3.411, 7.907], [9.601, 5.17, 10.204], [0.954, 9.727, 6.561], [6.502, 7.398, 5.565], [4.96, 6.808, 9.982], [2.99, 4.522, 9.321], [2.878, 5.903, 8.469], [8.512, 7.68, 9.879], [0.759, 0.532, 5.575], [5.803, 4.938, 6.117], [9.678, 7.114, 7.569], [8.009, 8.988, 11.854], [4.179, 1.519, 11.726], [9.866, 4.404, 7.728], [3.232, 8.455, 9.326], [9.951, 1.305, 12.407], [4.779, 7.23, 7.402], [6.358, 0.833, 6.549], [8.029, 1.826, 15.494], [8.28, 4.0, 5.719], [10.03, 7.358, 6.006], [0.396, 3.266, 5.621], [7.738, 0.859, 7.448], [6.163, 4.614, 10.206], [0.888, 8.255, 5.88], [6.811, 3.658, 6.311], [9.231, 7.984, 11.329], [2.503, 10.082, 11.294], [4.859, 0.7, 7.265], [10.34, 4.062, 9.242], [5.034, 9.388, 11.121], [5.901, 3.082, 12.673], [3.263, 0.778, 7.699], [5.822, 3.449, 9.159], [3.547, 4.822, 10.835], [3.914, 7.117, 8.745], [10.159, 9.804, 7.583], [5.741, 1.888, 11.644], [6.037, 6.415, 6.76], [4.265, 3.652, 8.726], [10.475, 3.946, 12.281], [5.996, 2.081, 10.011], [1.484, 3.982, 9.255], [5.029, 5.521, 10.965], [0.844, 1.93, 6.426], [7.196, 6.24, 7.919], [6.655, 10.052, 5.568], [10.175, 5.834, 5.439], [1.682, 2.088, 11.326], [9.949, 2.705, 10.067], [2.39, 1.992, 6.989], [3.021, 7.773, 11.978], [2.868, 1.11, 10.888], [7.415, 8.677, 5.962], [9.292, 6.633, 12.225], [8.883, 0.256, 9.629], [3.189, 1.042, 9.293], [9.21, 0.554, 8.094], [8.287, 7.394, 8.337], [0.117, 2.475, 11.547], [6.299, 2.237, 5.704], [8.869, 8.301, 5.318], [3.575, 8.834, 10.904], [10.222, 1.77, 7.625], [7.955, 4.517, 12.492], [6.898, 0.746, 11.822], [6.482, 4.517, 13.189], [7.6, 8.695, 7.604], [0.098, 8.756, 11.48], [2.43, 9.941, 7.229], [9.334, 5.039, 11.847], [4.225, 5.642, 16.766], [9.623, 8.262, 18.697], [6.012, 5.781, 18.679], [6.068, 9.22, 22.388], [2.577, 4.33, 17.194], [4.209, 3.164, 16.694], [2.57, 9.223, 22.39], [6.089, 3.125, 18.586], [1.003, 7.192, 13.913], [9.689, 9.626, 17.273], [8.429, 8.083, 16.452], [4.314, 6.817, 20.385], [6.838, 2.454, 16.411], [9.367, 5.649, 14.951], [4.313, 2.82, 21.961], [9.566, 6.781, 22.346], [0.816, 9.542, 20.576], [2.566, 3.968, 22.399], [2.295, 9.701, 14.553], [6.064, 1.527, 22.332], [9.682, 9.38, 14.182], [2.567, 0.157, 20.856], [0.809, 1.572, 20.376], [6.068, 0.158, 20.859], [4.312, 1.567, 20.376], [2.562, 5.607, 18.782], [9.568, 0.162, 20.862], [9.568, 9.225, 22.394], [9.659, 5.714, 18.674], [4.317, 9.54, 20.57], [7.817, 1.571, 20.38], [4.318, 8.074, 21.966], [0.619, 1.953, 18.233], [7.722, 1.886, 18.33], [0.814, 2.82, 21.966], [5.946, 4.42, 16.758], [6.061, 3.968, 22.389], [0.827, 6.999, 18.276], [7.889, 6.861, 18.208], [9.734, 4.459, 16.479], [7.819, 8.074, 21.967], [0.998, 5.664, 16.749], [6.065, 5.408, 20.865], [2.565, 5.409, 20.872], [4.344, 7.077, 18.159], [9.374, 3.026, 18.152], [0.817, 8.076, 21.971], [9.564, 1.529, 22.337], [4.238, 8.313, 16.422], [2.544, 2.705, 18.612], [2.524, 8.187, 18.296], [9.566, 5.411, 20.873], [7.82, 6.82, 20.384], [1.566, 8.724, 12.951], [9.155, 2.913, 15.273], [6.126, 0.483, 18.632], [7.817, 4.294, 20.579], [7.821, 9.542, 20.574], [0.977, 3.172, 16.667], [2.567, 6.781, 22.342], [9.496, 0.512, 18.818], [2.562, 1.526, 22.327], [0.816, 4.295, 20.584], [6.07, 6.778, 22.337], [2.49, 9.425, 16.458], [8.438, 0.671, 16.634], [4.312, 4.291, 20.574], [7.815, 2.822, 21.966], [9.564, 3.971, 22.398], [4.454, 1.936, 18.262], [1.02, 0.237, 17.274], [0.812, 6.822, 20.388], [3.9, 0.296, 17.212], [7.466, 0.966, 14.279], [5.569, 5.692, 12.461], [0.611, 8.296, 16.5], [5.847, 9.693, 16.699], [8.588, 10.562, 12.969], [9.86, 7.498, 14.941], [6.861, 9.942, 10.08], [6.307, 4.636, 14.767], [7.819, 5.208, 17.027], [6.178, 8.192, 18.149]]}, "run_times": ["melt and quench of 2 cells with the learned potential PET-MAD, 64 runs (155 atoms): 1,879 to 5,284 s each on 4 vCPUs (AMD EPYC, Intel Xeon).", "r²SCAN relaxation, 128 runs (155 atoms): 81 to 1,087 s each on 16 vCPUs (AMD EPYC, Intel Xeon).", "HSE06 single point, 4 runs (155 atoms): 502 to 830 s each on 16 vCPUs (AMD EPYC, Intel Xeon)."]}